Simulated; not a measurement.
{"formula": "Na5B2P3O13", "space_group": "P2_1", "property": "refractive index and optical absorption", "method": {"name": "r²SCAN by independent particles, moved to HSE06's gap, without excitons, local fields, phonons or spin–orbit coupling", "program": "dft", "known_error": "In our tests on 54 crystals with direct gaps over 1.2 eV, it missed the refractive index measured below the gap by 3% on average, while Abbe numbers were about a quarter too high, and absorption near the edge was often only half the measured."}, "notes": ["The onsets share the error of HSE06's gap. In our tests on 19 crystals other than halides to which it gave over 6 eV, HSE06 missed the measured gap, mostly an edge of absorption, by 0.65 eV on average, and was usually too narrow.", "The remaining notes are on the crystal's structure and ground state.", "The gap in r²SCAN is typically 20 to 30% too narrow, by our tests."], "structure": {"cell": {"a": 6.696, "b": 11.555, "c": 7.643, "beta": 114.98}, "sites": [["Na", "2a", 0.0233, -0.0014, 0.4842], ["Na", "2a", 0.1183, 0.7674, 0.2779], ["Na", "2a", 0.1454, 0.2786, 0.2669], ["Na", "2a", 0.4028, 0.404, 0.9568], ["Na", "2a", 0.4488, 0.5, 0.4899], ["B", "2a", 0.2874, 0.6829, 0.0003], ["B", "2a", 0.3685, 0.1321, 0.0068], ["P", "2a", 0.0015, 0.0175, 0.9911], ["P", "2a", 0.3434, 0.7483, 0.6926], ["P", "2a", 0.3415, 0.2297, 0.6764], ["O", "2a", 0.0174, 0.4433, 0.8545], ["O", "2a", 0.0747, 0.6467, 0.9933], ["O", "2a", 0.1234, 0.4747, 0.2121], ["O", "2a", 0.2338, 0.7684, 0.8384], ["O", "2a", 0.2359, 0.1914, 0.8188], ["O", "2a", 0.2419, 0.647, 0.5611], ["O", "2a", 0.2535, 0.0343, 0.0403], ["O", "2a", 0.2489, 0.3473, 0.5962], ["O", "2a", 0.3065, 0.1386, 0.5263], ["O", "2a", 0.3359, 0.8605, 0.5895], ["O", "2a", 0.4063, 0.7495, 0.1849], ["O", "2a", 0.4079, 0.2235, 0.1604], ["O", "2a", 0.4257, 0.5932, 0.9876]], "relaxed_in": "r²SCAN", "starting_structure": "a measured one from the Crystallography Open Database"}, "values": {"refractive_index_at_long_wavelengths": 1.53, "electronic_permittivity": 2.33, "refractive_index_at_589_nm": 1.53, "refractive_index_at_589_nm_by_polarisation": {"at 3° from a": 1.53, "along b": 1.54, "nearly perpendicular to the ab plane": 1.54}, "birefringence_at_long_wavelengths": 0.015, "birefringence_at_589_nm": 0.015, "abbe_number": 86, "onset_of_direct_absorption_at_1_per_μm_eV": 7.91, "onset_above_band_gap_eV": 0.77, "onset_of_direct_absorption_at_10_per_μm_eV": 8.87, "direct_absorption_at_589_nm_per_μm": 0, "efficiency_of_an_ideal_solar_cell_0.5_μm_thick_by_direct_absorption_percent": 0.0}, "ground_state": {"method": "r²SCAN", "program": "dft", "energy_above_hull_meV_per_atom": 0, "magnetic_order": "none"}, "notes_on_the_results": {"notes": ["Every transition is moved up by 1.13 eV, which makes the least direct gap 7.17 eV, as in HSE06. The band gap in HSE06 is 7.14 eV, and without phonons nothing is absorbed between the two.", "The transition across r²SCAN's least direct gap, at Γ, is forbidden or nearly so: its Kane energy 2|p|²/m is under 0.01 eV. The first transition at that point whose mean Kane energy is 1 eV or more lies 1.20 eV higher.", "Direct absorption that is under 1 per μm, but can still matter in a thick piece, begins at the least direct gap of 7.17 eV.", "Some polarisation reaches 1 per μm at 7.71 eV, and at 8.16 eV all of them do, a spread of 0.45 eV. The first polarisation lies along c and the last at 4° from a, 68° apart.", "Up to 14 eV, the mean ε₂, smoothed by 0.1 eV, has a peak of 2.4 at 11.3 eV."]}, "run_times": {"this_property": ["HSE06 single point with band energies (46 atoms, 12 k-points, bands at 6 k-points): 41 s on 16 vCPUs (AMD EPYC).", "r²SCAN single point with independent-particle optics (46 atoms, 40 k-points, 274 bands, k·p interpolation between the k-points): 72 s on 16 vCPUs (AMD EPYC).", "r²SCAN single point with independent-particle optics (46 atoms, 40 k-points, 1 k-point for the optics, 86 empty bands): 49 s on 16 vCPUs (AMD EPYC).", "Together these used 43 vCPU-minutes."]}}